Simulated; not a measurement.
{"formula": "Zr2Ni2Al", "space_group": "P4/mbm", "property": "plasma frequency and Fermi velocity", "method": {"name": "r²SCAN", "program": "The DFT code and BoltzTraP2 26.3.1", "known_error": "In our tests on 28 metals, its plasma frequencies missed the measured ones by 13% in the median and were mostly too high, most of all in the magnets Fe and FeSn, at 1.7 and 2.6 times the measured."}, "notes": ["BoltzTraP2 interpolated the bands from 336 irreducible k-points. The sums over the Fermi surface are at 300 K, without spin–orbit coupling. The plasma frequency is Drude's, unscreened. All electrons are taken to have one mean free path λ, which isn't calculated. Correlations that make electrons heavier are left out."], "values": {"plasma_frequency_eV": 3.57, "rms_fermi_velocity_1e5_m_per_s": 3.69, "resistivity_times_mean_free_path_1e-16_ohm_m2": 15.1, "lowest_plasma_frequency_eV": 2.6, "highest_plasma_frequency_eV": 4.97, "resistivity_times_mean_free_path_along_best_axis_1e-16_ohm_m2": 8.28, "resistivity_times_mean_free_path_along_worst_axis_1e-16_ohm_m2": 25.6}, "structure": {"cell": {"a": 7.005, "c": 3.304}, "sites": [["Zr", "4g", 0.1735, 0.6735, 0], ["Ni", "4h", 0.3735, 0.8735, 0.5], ["Al", "2b", 0, 0, 0.5]], "relaxed_in": "r²SCAN", "starting_structure": "a calculated one from the Alexandria database"}, "ground_state": {"method": "r²SCAN", "program": "dft", "energy_above_hull_meV_per_atom": 12, "magnetic_order": "none"}, "notes_on_the_results": {"notes": ["The plasma frequency is 2.60 eV in the ab plane and 4.97 along c, with a root mean square of 3.57. On their own k-mesh, these sums have 0.58 states per eV and atom at the Fermi level.", "The resistivity times λ is 25.6 × 10⁻¹⁶ Ω m² in the ab plane and 8.28 along c, with a harmonic mean of 15.1."]}, "run_times": {"this_property": ["r²SCAN single point with band energies (10 atoms, 256 k-points, bands at 60 k-points): 13 s on 4 vCPUs (AMD EPYC).", "r²SCAN single point with band energies, 4 runs (10 atoms, 256 k-points): from 8 s (bands at 140 k-points) to 13 s (bands at 320 k-points) on 16 vCPUs (AMD EPYC), summing to 44 s.", "BoltzTraP2, band interpolation and Boltzmann transport, 3 runs (10 atoms, 8 bands): from 3 s (60 irreducible k-points) to 5 s (336 irreducible k-points) on 4 vCPUs (AMD EPYC), summing to 11 s.", "Together these used 13 vCPU-minutes."]}}